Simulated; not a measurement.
{"formula": "Ga2AsS4", "space_group": "P4/nnc", "property": "relaxed structure and formation energy", "method": {"name": "r²SCAN", "program": "dft", "known_error": "On compounds other than oxides and halides in our tests, it missed measured formation enthalpies by 0.06 eV per atom and volumes by 1.6% on average. Its competing phases and elements may have used any of our builds. Put on one zero, their energies agreed within 0.13 meV per atom in nine of ten, but about one magnetic run in fifty ended in another state."}, "notes": ["A learned potential took the relaxation's first steps, and DFT finished it. No distortion of lower symmetry was looked for, except any that an order of spins or orbitals brings, so the crystal may be unstable against one.", "The hull is built from a list of measured and predicted phases of these elements, in the same method. Most of those were relaxed by a learned potential and then loosely by DFT, which in a few left the potential's cell as it was.", "A label such as Ga1 counts that element's sites, in the structure's order.", "Our list of phases has no other structure of this formula, so none was compared.", "The gap in r²SCAN is typically 20 to 30% too narrow, by our tests."], "values": {"formation_energy_eV_per_atom": -0.564, "energy_above_hull_meV_per_atom": 64, "cohesive_energy_eV_per_atom": 3.47, "band_gap_eV": 2.33, "gap_is_direct": false, "least_direct_gap_eV": 2.45, "density_g_per_cm3": 3.6, "volume_Å3_per_atom": 22.56, "magnetic_order": "none", "dimensions_of_bonding": 3, "is_polar": false, "nearest_neighbours_Å": {"Ga–S": 2.28, "As–S": 2.62}, "neighbours": {"Ga1": "4 S at 2.28 Å [GaS₄ tetrahedron, angles 98 to 118°]", "Ga2": "4 S at 2.30 Å [GaS₄ tetrahedron, angles 97 to 116°]", "As": "4 S at 2.62 Å and 1 As at 2.71 Å", "S": "2 Ga at 2.28 and 2.30 Å (83° apart) and 1 As at 2.62 Å"}, "shortest_distances_of_other_pairs_Å": {"Ga–Ga": 3.02}, "lowest_mixture_of_other_formulas": [{"formula": "Ga2S3", "space_group": "Cc", "share_of_atoms": 0.714, "formation_energy_eV_per_atom": -0.813, "structure_is_from": "the Materials Project"}, {"formula": "As4S4", "space_group": "P2_1/c", "share_of_atoms": 0.286, "formation_energy_eV_per_atom": -0.169, "structure_is_from": "the Materials Project"}], "energy_above_that_mixture_meV_per_atom": 64}, "structure": {"origin_choice": 2, "cell": {"a": 7.228, "c": 12.093}, "sites": [["Ga", "4c", 0.25, 0.75, 0.75], ["Ga", "4d", 0.25, 0.75, 0], ["As", "4e", 0.25, 0.25, 0.138], ["S", "16k", 0.0745, 0.5886, 0.6264]], "relaxed_in": "r²SCAN", "before_relaxation": {"source": "a guess, made by putting other elements into another crystal's structure, and relaxing or resizing it with learned potentials", "space_group": "P4/nnc", "origin_choice": 2, "cell": {"a": 7.251, "c": 12.077}, "sites": [["Ga", "4c", 0.25, 0.75, 0.75], ["Ga", "4d", 0.25, 0.75, 0], ["As", "4e", 0.25, 0.25, 0.1378], ["S", "16k", 0.0741, 0.5893, 0.6264]]}}, "notes_on_the_results": {"notes": ["Through its 4 S, each Ga shares edges with 2 Ga, and corners with 4 As. Through its 4 S, As shares corners with 8 Ga.", "The formation energy is relative to α-Ga, black As (not its usual form) and orthorhombic S₈.", "The relaxed crystal is itself among the listed phases, one built by analogy with a form of BiGa₂S₄.", "No moments survive from a start with parallel spins.", "The band gap is indirect, from A to X. The least direct gap lies at A."]}, "run_times": {"relaxation_and_ground_state": ["The learned potential PET-MAD, first guess at the structure, which DFT may not use (28 atoms): 14 s on 4 vCPUs (AMD EPYC).", "r²SCAN single point (28 atoms, 16 k-points, spin-polarised): 32 s on 4 vCPUs (Intel Xeon).", "r²SCAN single point (28 atoms, 75 k-points): 11 s on 16 vCPUs (AMD EPYC).", "r²SCAN relaxation (28 atoms, 16 k-points, 4 steps): 12 s on 16 vCPUs (AMD EPYC).", "r²SCAN single point with band energies, 2 runs (28 atoms, 16 k-points): 12 s (bands at 24 k-points) and 13 s (bands at 31 k-points) on 16 vCPUs.", "Together these used 16 vCPU-minutes."]}}